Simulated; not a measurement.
{"formula": "KNaMnSi4O10", "space_group": "P-1", "property": "magnetocrystalline anisotropy and orbital moments", "method": {"name": "r²SCAN with spin–orbit coupling, in the projected form, by second variation", "program": "dft", "known_error": "On insulators with first-row d³ or high-spin d⁵ ions in our tests, it missed the measured anisotropy by up to 0.35 meV per magnetic atom. On eight of those in the DFT code, second variation missed by up to 0.13 meV, which was half of that crystal's measured value, and gave the wrong sign for one with a tiny anisotropy. r²SCAN has no unique form for spins that can tilt. On 60 random magnets with small cells, in the DFT code but with older PAW data and coarser k-meshes, the spin–orbit part in its multicollinear form, which we trust less, differed from the projected form's by a median of 21%, and had the other sign for 6. In the projected form, second variation came within 10% of self-consistent runs for 56 of the 58 of those that had both."}, "notes": ["These values belong to the calculated collinear order, which may well not be the real one, and another order would have others.", "The anisotropy is for 0 K, and includes the dipolar energy.", "An element's sites are numbered as they come in the structure.", "The remaining notes are on the crystal's structure and ground state.", "In our tests on oxides of divalent Mn or Ni, the gap in r²SCAN with a U was mostly too narrow, by up to 1.8 eV.", "r²SCAN+U can choose the wrong magnetic order, or give one to a crystal that really has none."], "structure": {"cell": {"a": 7, "b": 8.171, "c": 9.989, "alpha": 105.76, "beta": 99.28, "gamma": 114.69}, "sites": [["K", "2i", 0.1652, 0.2982, 0.491], ["Na", "2i", 0.1604, 0.6257, 0.9105], ["Mn", "2i", 0.3399, 0.3936, 0.0912], ["Si", "2i", 0.0633, 0.8619, 0.2323], ["Si", "2i", 0.2929, 0.677, 0.3695], ["Si", "2i", 0.3686, 0.1347, 0.7684], ["Si", "2i", 0.4622, 0.796, 0.7127], ["O", "2i", 0.0341, 0.2859, 0.9327], ["O", "2i", 0.109, 0.0753, 0.7065], ["O", "2i", 0.1258, 0.7661, 0.3452], ["O", "2i", 0.1939, 0.4619, 0.2561], ["O", "2i", 0.2775, 0.0712, 0.2678], ["O", "2i", 0.328, 0.6838, 0.5367], ["O", "2i", 0.3688, 0.941, 0.784], ["O", "2i", 0.4205, 0.6352, 0.7806], ["O", "2i", 0.4653, 0.1725, 0.6346], ["O", "2i", 0.4996, 0.3216, 0.9167]], "relaxed_in": "r²SCAN+U (U = 1.7 eV on Mn)", "starting_structure": "a measured one from the Crystallography Open Database"}, "values": {"anisotropy_constant_MJ_per_m3": 0.02, "anisotropy_energy_meV_per_magnetic_atom": 0.029, "easy_axis": "[−0.56 0.71 1]", "hard_axis": "[0.66 1 −0.02]", "direction_is_clear_of_the_known_error": false}, "ground_state": {"method": "r²SCAN+U", "program": "dft", "energy_above_hull_meV_per_atom": 0, "magnetic_order": "antiferromagnetic"}, "notes_on_the_results": {"notes": ["In the calculated order, spins are opposed in all of the Mn–Mn pairs at 3.34 Å. The real crystal's pattern can be another.", "Spin–orbit coupling is added to the collinear state by second variation. In r²SCAN the spin moments within atomic spheres are Mn ±4.13, O4 ±0.03 μB. This calculation leaves out the U, so its moments and gap differ from the ground state's. Without spin–orbit coupling, and on a rough k-mesh, the gap is about 2.6 eV.", "The easiest direction comes out as [−0.56 0.71 1]. Spins along [1 0.17 0.55] cost 0.0292 meV per magnetic atom more, and along [0.66 1 −0.02], the hardest, 0.0923. The barrier between the first two is K = 0.0197 MJ/m³. K is less than semilocal functionals usually miss by in an insulator, so which direction is easier isn't settled.", "In meV per magnetic atom, the energy along [1 0.17 0.55] less that along [−0.56 0.71 1] is made of +0.052 from spin–orbit coupling in second variation and −0.023 from the dipolar fields between the atoms (without a sample's shape). Half the change in each element's spin–orbit energy is K +0.000, Na +0.000, Mn +0.048, Si +0.000, O +0.003. That splits what two elements cause together equally between them, and would add up to the first part if second order were exact.", "Orbital moments projected on orthogonalised (Löwdin) atomic orbitals are all under 0.002 μB.", "The dipolar part is summed over the spin density of the run without spin–orbit coupling. It leaves out each atom's field on itself, taking an atom to be all the points that lie nearest to it. With touching spheres as the atoms, it would be −0.015 meV per magnetic atom, in place of −0.023.", "In its projected form, r²SCAN sees the spin density only along the direction that is being tested, so a tilt of the spins away from that direction has no exchange field.", "The finest k-mesh has 192 points, with a smearing of 0.05 eV. The directions are compared by their free energies at that smearing. The PAW data and the cutoff, of 594 eV, are the defaults of the DFT code."]}, "run_times": {"this_property": ["r²SCAN single point (34 atoms, 24 k-points, spin-polarised): 34 s on 8 vCPUs (Intel Xeon).", "NumPy and SciPy, dipolar sum over the spin density: 26 s on 8 vCPUs (Intel Xeon).", "r²SCAN single point with force-theorem magnetic anisotropy, continued from the converged state, 2 runs (34 atoms, 24 k-points, spin-polarised): 90 s and 5.0 min (192-point k-mesh for the non-self-consistent bands) on 8 vCPUs (Intel Xeon).", "Together these used 60 vCPU-minutes."]}}